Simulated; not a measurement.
{"formula": "Nb4SnC2N", "space_group": "P-6m2", "property": "optical response and colour of a metal", "method": {"name": "r²SCAN", "program": "our DFT code", "known_error": "In our tests on 21 metals, its reflectance near 633 nm missed the measured one by 4 percentage points in the median, but by 19 to 28 in copper, TiN and AuAl₂, and in an earlier test by 38 in VN."}, "notes": ["The spectrum is that of independent particles, without local fields or spin–orbit coupling. The free electrons' damping isn't calculated, but taken as 0.1 eV. The transitions between bands are smeared by 0.1 eV, and their lifetimes, which would smooth peaks and dips, are left out.", "A reflectance is a flat surface's at normal incidence, and the colour is that of its mirror reflection in daylight. They and ε are means over polarisations. The film is free-standing and has that mean ε, and the sunlight is AM1.5G. The sphere is far smaller than the wavelength, and a value for a range is a mean over photon energy.", "The lowest plasmon is taken as the first energy at which ε₁ rises through zero with an ε₂ under 2, or under 5 if that zero is sharp. The strongest peak of energy loss can lie far higher. Over 8 eV ε₁ often grazes zero, so the plasmon can be many eV wide, and another zero could have counted. Its energy hasn't been tested against measurement."], "values": {"unscreened_plasma_energy_of_free_electrons_eV": 4.92, "least_unscreened_plasma_energy_over_polarisations_eV": 2.87, "polarisation_of_plasmon_and_onset": "across c", "lowest_plasmon_eV": 19.13, "interband_onset_eV": null, "reflectance_percent": {"450 nm": 48, "550 nm": 51, "633 nm": 52, "650 nm": 52}, "permittivity_at_633_nm": {"ε1": 2.3, "ε2": 21}, "interband_ε2": {"0.5 eV": 89, "0.75 eV": 58, "1 eV": 42, "1.25 eV": 25, "1.5 eV": 16, "2 eV": 20, "3 eV": 15, "5 eV": 11}, "colour_CIELAB": {"L*": 77, "a*": -1, "b*": 3, "C*": 3}, "sunlight_absorbed_by_an_opaque_piece_percent": 41, "daylight_through_a_10_nm_film_percent": 23, "width_of_hyperbolic_range_eV": 0.0, "absorption_of_a_small_sphere_in_water_um2_per_um3": {"400 to 700 nm": 14, "700 to 1350 nm": 6.1}, "mean_interband_ε2_from_800_to_2500_nm": 43}, "structure": {"cell": {"a": 3.183, "c": 12.348}, "sites": [["Nb", "2g", 0, 0, 0.3837], ["Nb", "2h", "1/3", "2/3", 0.1947], ["Sn", "1a", 0, 0, 0], ["C", "2i", "2/3", "1/3", 0.286], ["N", "1d", "1/3", "2/3", 0.5]], "relaxed_in": "r²SCAN", "starting_structure": "a calculated one from the Open Quantum Materials Database"}, "ground_state": {"method": "r²SCAN", "program": "our DFT code", "energy_above_hull_meV_per_atom": 64, "magnetic_order": "none"}, "repeats": [{"of": "a metal's optical spectrum", "report": ["Where the record gives no value, any figure that this repeat has for it isn't a value either.", "Optical spectrum by independent particles, in VASP with r²SCAN, on the structure that r²SCAN relaxed in our DFT code, without local fields or spin–orbit coupling. It takes from our DFT code what the highest bands add to ε₁. The free electrons' damping isn't calculated, but taken as 0.1 eV. VASP smears the transitions by 0.19 eV, against 0.1 in our DFT code, so more of the lowest ones' absorption can show at 0.5 eV.", "The free electrons' plasma energy is 4.94 eV (5.7 across c and 2.9 along c). The plasmon is given for light polarised across c, where the crystal conducts best. That polarisation's ε₁ first rises through zero at 1.67 eV, but with an ε₂ of 16 that is too damped to count as a plasmon. The lowest zero that is sharp, or has little loss, is the plasmon at 19.10 eV.", "The transitions between bands give a mean ε₂ of 75 at 0.5 eV, 39 at 1 eV, 19 at 2 eV, 15 at 3 eV and 11 at 5 eV. Up to 8 eV, it has a peak of 76 at 0.5 eV. For light polarised across c, their ε₂ is already over 1 at 0.3 eV, the lowest energy that is looked at, so no onset is given. A clear window, in which it stays under 1 just above the plasmon, is looked for only where the plasmon lies under 5 eV.", "At 633 nm (1.96 eV) the mean ε is 2.1 + 20i, which carries no surface plasmon at this wavelength, so that the quality −ε₁/ε₂ counts as 0, and a flat surface reflects 52%, as a mean over polarisations.", "It reflects 48% at 450 nm, 51% at 550 nm and 52% at 650 nm. In daylight that is a lightness L* of 77, with a* = 0 (red is positive and green negative) and b* = 2 (yellow is positive and blue negative), for a chroma of 2.", "An opaque piece absorbs 41% of sunlight (AM1.5G), and a free film 10 nm thick, with its ε averaged over directions, would pass 24% of daylight.", "A sphere of it in water, far smaller than the wavelength, has a cross-section for absorption, in μm² for each μm³, of 14 from 400 to 700 nm and 5.9 from 700 to 1350 nm, as means over photon energy. It has no strong, clear peak between 0.5 and 5 eV, but rises to 42 by 5 eV. The sphere's plasmon needs ε₁ near −3.5 and a small ε₂.", "From 800 to 2500 nm the transitions between bands give a mean ε₂ of 42. Within that range their ε₂ is 75 at 0.5 eV, 58 at 0.75 eV, 39 at 1 eV, 26 at 1.25 eV and 19 at 1.5 eV.", "From 0.3 eV, the lowest energy that is looked at, to 0.59 eV, ε₁ is negative for one polarisation and positive for another, and that is the widest of several such stretches. But to count as hyperbolic it has to be larger in size than ε₂ in both, and no such range is 0.05 eV wide. Within that stretch it comes nearest at 0.36 eV, where ε is −169 + 111i across c and 49 + 116i along c.", "These values are from the mean of the spectra on several k-meshes, whose plasma energies are 4.9, 5.0 and 5.0 eV."]}], "notes_on_the_results": {"notes": ["The free electrons' plasma energy is 4.92 eV (5.7 across c and 2.9 along c). The plasmon is given for light polarised across c, where the crystal conducts best. That polarisation's ε₁ first rises through zero at 1.63 eV, but with an ε₂ of 14 that is too damped to count as a plasmon. The lowest zero that is sharp, or has little loss, is the plasmon at 19.13 eV.", "Up to 8 eV, the mean ε₂ of the transitions between bands has local peaks of 89 at 0.5 eV and 20 at 2.0 eV. For light polarised across c, the ε₂ of the transitions between bands is already over 1 at 0.3 eV, the lowest energy that is looked at, so no onset is given. A clear window, in which it stays under 1 just above the plasmon, is looked for only where the plasmon lies under 5 eV.", "Between 0.5 and 5 eV, a small sphere of it in water absorbs with its most prominent peak at 1.58 eV, where its cross-section for each volume is 11 μm² per μm³ and ε is −2.3 + 13i for the polarisation that absorbs most. By 5 eV that cross-section has risen further, to 42. The sphere's plasmon needs ε₁ near −3.5 and a small ε₂.", "From 0.3 eV, the lowest energy that is looked at, to 0.55 eV, ε₁ is negative for one polarisation and positive for another, and that is the widest of several such stretches. But to count as hyperbolic it has to be larger in size than ε₂ in both, and no such range is 0.05 eV wide. Within that stretch it comes nearest at 0.33 eV, where ε is −197 + 115i across c and 72 + 108i along c."]}, "run_times": {"this_property": ["Our DFT code, r²SCAN single point with independent-particle optics (8 atoms, 784 k-points, 96 bands, k·p interpolation between the k-points): 66 s on 4 vCPUs (AMD EPYC)."]}}